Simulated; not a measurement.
{"formula": "PbO", "space_group": "Pbcm", "property": "spin–orbit splittings at the band edges", "method": {"name": "r²SCAN with spin–orbit coupling", "program": "dft", "known_error": "In our tests on 11 semiconductors with no atom heavier than tellurium, r²SCAN's split-off energies were typically 5% under the measured ones (in Carrier and Wei, arXiv:cond-mat/0403409), while its gaps are usually too narrow, and its spin splittings have had only one test against measurement (Sakano et al., arXiv:1205.3005)."}, "notes": ["The bands, and so the gap, were made self-consistent with spin–orbit coupling, with no atom moved.", "The crystal has an inversion, which with time reversal keeps every level twofold, so no band's spins are split.", "Coordinates of k are in the reciprocal axes of the conventional cell.", "The remaining notes are on the crystal's structure and ground state.", "The crystal's relaxation began in space group Pca2_1 with 8 atoms in the primitive cell, and ended within 0.03 Å of the higher symmetry of space group Pbcm.", "The gap in r²SCAN+rVV10 is typically 20 to 30% too narrow, by our tests.", "With spin–orbit coupling a gap in r²SCAN+rVV10 is usually too narrow, so it needn't be nearer the real one than the gap without."], "values": {"r²SCAN_gap_without_the_coupling_eV": 2.46, "r²SCAN_gap_with_the_coupling_eV": 2.35, "valence_top_at": "Γ", "conduction_bottom_at": "near k = (0.5, 0.43, 0.36)", "valence_spin_splitting_meV": 0, "valence_spin_splitting_coefficient_α_eV_Å": 0, "conduction_spin_splitting_meV": 0, "conduction_spin_splitting_coefficient_α_eV_Å": 0}, "measured": ["The measured band gap is 2.7 eV, at an unstated temperature, taken here to be of the form with space group Pbcm (quoted by Perry and Wilkinson, Applied Physics A, 2007).", "A measured gap includes the effects of vibrations and of spin–orbit coupling, which usually narrow it, and an optical one is lower again by the exciton's binding. Where the gap is indirect, a value that isn't said to be direct or indirect may be the lowest direct gap.", "Measured: band gap 2.7 eV (orthorhombic, indirect).", "Measured: band gap 2.7 eV (β-PbO massicot, orthorhombic).", "Measured: band gap 2.8 eV (massicot)."], "structure": {"cell": {"a": 5.93, "b": 5.508, "c": 4.707}, "sites": [["Pb", "4d", 0.2298, 0.0109, 0.25], ["O", "4d", 0.133, 0.407, 0.25]], "relaxed_in": "r²SCAN+rVV10", "starting_structure": "a calculated one from the Materials Project"}, "ground_state": {"method": "r²SCAN+rVV10", "program": "dft", "energy_above_hull_meV_per_atom": 0, "magnetic_order": "none"}, "notes_on_the_results": {"notes": ["Without the coupling, neither edge is a threefold level that lies clear of the other bands, so no split-off energy is given."]}, "run_times": {"this_property": ["r²SCAN single point, 2 runs (8 atoms): 6 s (72 k-points) and 12 s (240 k-points) on 4 vCPUs (Intel Xeon).", "r²SCAN single point with band energies, 4 runs (8 atoms, 72 k-points): from 5 s (bands at 15 k-points) to 11 s (bands at 49 k-points) on 4 vCPUs, summing to 32 s.", "r²SCAN+SOC single point with band energies (8 atoms, 72 k-points, with a search for the band edges): 2.0 min on 16 vCPUs (Intel Xeon).", "Together these used 35 vCPU-minutes."]}}